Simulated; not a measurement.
{"formula": "LiAgPd2F8", "space_group": "Cmmm", "property": "band gap", "method": {"name": "HSE06, without phonons or spin–orbit coupling", "program": "dft", "known_error": "In our one test on a magnet of a 4d or 5d metal HSE06's gap was about 2 eV wider than the measured one, and in 44 magnetic insulators of 3d metals it missed by 0.7 eV on average."}, "notes": ["Coordinates of k are in the reciprocal axes of the conventional cell.", "The remaining notes are on the crystal's structure and ground state.", "r²SCAN can choose the wrong magnetic order, or give one to a crystal that really has none."], "structure": {"cell": {"a": 6.685, "b": 7.022, "c": 6.72}, "sites": [["Li", "2a", 0, 0, 0], ["Ag", "2d", 0, 0, 0.5], ["Pd", "4l", 0, 0.5, 0.241], ["F", "4i", 0, 0.3114, 0], ["F", "4j", 0, 0.3264, 0.5], ["F", "8o", 0.2094, 0, 0.2306]], "relaxed_in": "r²SCAN", "starting_structure": "a calculated one from the Alexandria database"}, "values": {"band_gap_eV": 1.18, "gap_type": "indirect", "valence_top_at": "zone-boundary point k = (0.5, 0.5, 0)", "conduction_bottom_at": "zone-boundary point k = (0, 1, 0)", "least_direct_gap_eV": 1.27, "least_direct_gap_at": "zone-boundary point k = (0, 1, 0)", "sizes_of_the_largest_moments_within_atomic_spheres_μB": {"Pd": 0.64}}, "ground_state": {"method": "r²SCAN", "program": "dft", "energy_above_hull_meV_per_atom": 46, "band_gap_eV": 0.26, "magnetic_order": "antiferromagnetic"}, "run_times": {"this_property": ["HSE06 single point with band energies, 2 runs (12 atoms, 45 k-points, bands at 5 k-points, spin-polarised): 34 to 49 s each on 16 vCPUs (Intel Xeon)."]}}